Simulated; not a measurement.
{"formula": "Rb2In3", "space_group": "I4/mmm", "property": "lattice thermal conductivity", "of": {"temperature_K": 300}, "method": {"name": "the phonons' Boltzmann equation with three-phonon, four-phonon and isotope scattering, and wave-like tunnelling between branches, on forces from r²SCAN", "program": "The DFT code, phono3py 4.13 and FourPhonon 1.3, with our own scripts for the force constants", "known_error": "In our tests near 300 K, some in PBEsol, crystals that were too anharmonic for this method or had imaginary modes came out at 0.3 to 4 times the measured value."}, "notes": ["An element's sites are numbered in the order in which the structure lists them.", "Wavevectors q are in the reciprocal axes of the conventional cell."], "caution": "Some of these results are doubtful; see the notes after them.", "structure": {"cell": {"a": 6.914, "c": 15.941}, "sites": [["Rb", "4d", 0, 0.5, 0.25], ["Rb", "4e", 0, 0, 0.3905], ["In", "4e", 0, 0, 0.1468], ["In", "8i", 0.2956, 0, 0]], "relaxed_in": "r²SCAN", "starting_structure": "a calculated one from the Materials Project"}, "values": {"conductivity_W_per_m_K": null}, "ground_state": {"method": "r²SCAN", "program": "dft", "energy_above_hull_meV_per_atom": 0, "magnetic_order": "none"}, "notes_on_the_results": {"notes": ["The conductivity isn't settled, since at 300 K the calculated widths of its phonons are on average 23.6% of their frequencies, counting none as over 100%, and we trust this perturbation theory only up to 8%. Without four-phonon scattering, whose calculated rates are unsure once they are so high, the mean width would be 15.0%. The fitted force constants give no imaginary phonon.", "The solution itself came to 0.25 W/(m K), as a mean over directions. That and the figures below may be far off, and count as no values. In our tests, crystals that were too anharmonic mostly came out at 0.4 to 0.9 times their measured conductivities, but CuI at 4 times. The force constants were fitted to the forces in 82 randomly displaced supercells, without the long-range forces of Born charges, which couldn't be calculated.", "By direction, the solution came to 0.28 W/(m K) in the plane of a and b, and 0.20 along c.", "The heat capacity is 1.07 MJ/(m³ K). In displacements as large as classical thermal motion's, the cubic forces are 25% of the harmonic ones. The strongest bonds set that figure, which says little of a loosely held atom. Over all the modes, most of which carry little heat, the phonons' widths are on average 23.6% of their frequencies, and would be 15.0% without four-phonon scattering. Four-phonon collisions make 36% of the scattering of those that carry the heat.", "Half of the heat is carried by phonons below 35 cm⁻¹, and nine tenths below 145, in a spectrum that reaches 200. Half is carried by free paths of over 0.89 nm, in modes that hold 3.8% of the heat capacity. Half is carried by phonons that are faster than 1.2 km/s, and half by those that live longer than 0.86 ps. These medians follow whichever modes still carry the heat, so more scattering can raise them.", "By frequency, in steps of 20 cm⁻¹ from zero, the shares of the heat are 32, 24, 13, 8, 4, 5, 3, 3 and 5%, with 3% above 180. By branch, counted from the lowest at each wavevector, the first 6 carry 16, 15, 6, 7, 3 and 7%, and the other 24 together 46%.", "These are the 8 modes with the largest shares of the heat on this mesh of 810 wavevectors, each with its number of equivalent wavevectors, its frequency, speed and lifetime, and their joint share: branch 1 at q = (1/9, 0, 1/5), ×8, 9 cm⁻¹, 1.3 km/s, 13 ps, 3.2%; branch 2 at q = (1/9, 0, 1/5), ×8, 12 cm⁻¹, 1.8 km/s, 6.3 ps, 2.7%; branch 2 at q = (1/9, 0, 0), ×4, 8 cm⁻¹, 1.4 km/s, 14 ps, 2.6%; branch 3 at q = (0, 0, 1/5), ×2, 11 cm⁻¹, 2.6 km/s, 11 ps, 2.2%; branch 1 at q = (1/9, 0, 0), ×4, 6 cm⁻¹, 1.2 km/s, 16 ps, 2.1%; branch 4 at q = (1/9, 0, 0), ×4, 18 cm⁻¹, 3.3 km/s, 2.1 ps, 2.0%; branch 2 at q = (1/9, 1/9, 0), ×4, 16 cm⁻¹, 2.0 km/s, 6.6 ps, 1.9%; branch 1 at q = (1/9, 1/9, 1/5), ×8, 13 cm⁻¹, 1.5 km/s, 5.7 ps, 1.6%. The modes nearest Γ also stand for the longer waves that the mesh misses, so their shares, and those of the lowest frequencies, depend on the mesh. The four-phonon rates are sampled at random, so the lifetime and share of a mode that is scattered mostly that way can be far off.", "It would be 44% higher without four-phonon scattering, the same with one isotope of each element, and the same by relaxation times. Tunnelling between modes gives 51% of it, or 0.13 W/(m K), which is left out of the shares of the heat above. Our own correction for the longest sound waves, which phono3py's mesh samples poorly, gives 5% of the conductivity. In grains of 100 nm, whose walls scatter every phonon, it is 0.25 W/(m K), or 100% as much. That includes 0.13 W/(m K) of tunnelling, which was calculated again with the walls' scattering added to the modes' widths. Of the heat in those grains, tunnelling aside, half is carried below 36 cm⁻¹ and nine tenths below 146, and the lowest three branches carry 34%. With tunnelling, the conductivity within such a grain is 0.27 W/(m K) along a, 0.27 along b and 0.19 along c. Tunnelling isn't calculated again for the mean values without four-phonon scattering and with one isotope of each element, but is held at 0.13 W/(m K).", "By the fitted force constants, the lowest optical mode at Γ is 17 cm⁻¹, moving the atoms mostly perpendicular to c, with 62% of its kinetic energy on Rb (45% on Rb2 and 18% on Rb1) and 38% on In (22% on In1 and 16% on In2); and the lowest mode of the waves that double the cell, at q = (1/2, 1/2, 0), is 11 cm⁻¹, moving the atoms mostly along c, with 100% of its kinetic energy on In (100% on In2). Under 40 cm⁻¹ the fit can be off by tens of cm⁻¹, and can hide a weak instability. A mode can be low because its atoms are heavy, so these shares needn't show which atom is held most loosely.", "At 300 K its phonons are strongly damped. Heat then also shifts their frequencies, which is left out, and can change the value by a third or more.", "A separate calculation of its harmonic spectrum, by frozen waves, found no imaginary mode at its own wavevectors.", "The remaining notes are on the crystal's structure and ground state.", "In r²SCAN, a gap as narrow as this crystal's is often half the real one, or less."]}, "run_times": {"this_property": ["Drawing of randomly displaced supercells: 1 s on 4 vCPUs (AMD EPYC).", "r²SCAN single point, 66 runs: from 7 s (30 atoms, 2×2×2 k-mesh) to 29 s (50 atoms, 12 k-points) on 16 vCPUs (AMD EPYC), summing to 15 min.", "r²SCAN single point, 20 runs: from 18 s (30 atoms, 6 k-points) to 24 s (40 atoms, 4 k-points) on 4 vCPUs (AMD EPYC), summing to 7.0 min.", "phono3py and FourPhonon, phonon Boltzmann transport with three-phonon scattering and randomly sampled four-phonon processes, after a fit of force constants to given forces (10 atoms, 810 three-phonon q-points): 2.2 min on 16 vCPUs (AMD EPYC).", "Together these used 4.9 vCPU-hours."]}}